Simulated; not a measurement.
{"formula": "Cs2RbNpBr6", "space_group": "P2_1/c", "property": "Bader charges", "method": {"name": "r²SCAN+U (U = 1 eV on Np), with Bader's analysis of the density", "program": "our DFT code", "known_error": "In our tests on over 100 crystals, our DFT code's and VASP's mean charges of an element differed by 0.01 e in the median, and by about 0.3 e at most, in perchlorates, where our DFT code's match a calculation with all the electrons."}, "notes": ["A Bader charge is not an oxidation state: in a salt it's usually smaller, and in an alloy it also counts how the atoms share the space.", "Our own script averages the atoms' charges, and gives any maximum of the density on a bond between two like atoms of a non-metal or metalloid to those atoms.", "The values leave out spin–orbit coupling.", "The remaining notes are on the crystal's structure and ground state.", "The ground state's moments on neptunium are the spins alone, without the orbital moments that spin–orbit coupling brings. The real moments on neptunium, and their order, may be quite different, or they may vanish.", "With spin–orbit coupling a gap in r²SCAN+U is usually too narrow, so it needn't be nearer the real one than the gap without.", "r²SCAN+U can choose the wrong magnetic order, or give one to a crystal that really has none."], "caution": "The crystal's structure or ground state is in some doubt; see the notes after the results.", "structure": {"cell": {"a": 8.236, "b": 8.867, "c": 14.587, "beta": 124.78}, "sites": [["Cs", "4e", 0.2777, 0.0734, 0.7512], ["Rb", "2a", 0, 0, 0], ["Np", "2d", 0.5, 0, 0.5], ["Br", "4e", 0.1692, 0.0341, 0.2686], ["Br", "4e", 0.2617, 0.6795, 0.0485], ["Br", "4e", 0.3802, 0.2211, 0.052]], "relaxed_in": "r²SCAN+U (U = 1 eV on Np)", "starting_structure": "a calculated one from the Alexandria database"}, "values": {"mean_charges_e": {"Cs": 0.87, "Rb": 0.85, "Np": 2.0, "Br": -0.77}, "mean_basin_volumes_Å3": {"Cs": 42.1, "Rb": 29.2, "Np": 22.1, "Br": 46.5}}, "ground_state": {"method": "r²SCAN+U", "program": "our DFT code", "energy_above_hull_meV_per_atom": 10, "magnetic_order": "ferromagnetic", "kind_of_order_is_decided_in_this_method": false}, "notes_on_the_results": {"notes": ["The basins leave out 5% of the cell, where the density is under 0.001 electrons per bohr³.", "The remaining notes are on the crystal's structure and ground state.", "The magnetic order is undecided, since the lowest states are too close to rank with confidence. The spins lie 8.2 Å or more apart and hardly couple, so they would be paramagnetic at all but the lowest temperatures."]}, "run_times": {"this_property": ["Our DFT code, r²SCAN+U single point with Bader charges (20 atoms, 72 k-points, spin-polarised): 2.5 min on 16 vCPUs (Intel Xeon)."]}}